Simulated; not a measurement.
{"formula": "La2As4O9", "space_group": "P-1", "property": "spin–orbit splittings at the band edges", "method": {"name": "r²SCAN with spin–orbit coupling", "program": "dft", "known_error": "In our tests on 11 semiconductors with no atom heavier than tellurium, r²SCAN's split-off energies were typically 5% under the measured ones (in Carrier and Wei, arXiv:cond-mat/0403409), while its gaps are usually too narrow, and its spin splittings have had only one test against measurement (Sakano et al., arXiv:1205.3005)."}, "notes": ["The bands, and so the gap, were made self-consistent with spin–orbit coupling, with no atom moved.", "The crystal has an inversion, which with time reversal keeps every level twofold, so no band's spins are split.", "Coordinates of k are in the reciprocal axes of the conventional cell.", "The remaining notes are on the crystal's structure and ground state.", "The gap in r²SCAN is typically 20 to 30% too narrow, by our tests."], "caution": "The crystal's structure or ground state is in some doubt; see the notes after the results.", "values": {"r²SCAN_gap_without_the_coupling_eV": 3.87, "r²SCAN_gap_with_the_coupling_eV": 3.87, "valence_top_at": "near k = (0.29, 0.08, 0.12)", "conduction_bottom_at": "Γ", "valence_spin_splitting_meV": 0, "valence_spin_splitting_coefficient_α_eV_Å": 0, "conduction_spin_splitting_meV": 0, "conduction_spin_splitting_coefficient_α_eV_Å": 0}, "structure": {"cell": {"a": 7.022, "b": 7.819, "c": 9.796, "alpha": 96.16, "beta": 104.29, "gamma": 104.54}, "sites": [["La", "2i", 0.2165, 0.0326, 0.4014], ["La", "2i", 0.2465, 0.557, 0.3801], ["As", "2i", 0.1723, 0.2794, 0.0606], ["As", "2i", 0.2548, 0.4228, 0.7125], ["As", "2i", 0.3083, 0.8464, 0.7041], ["As", "2i", 0.3177, 0.7373, 0.0811], ["O", "2i", 0.0104, 0.279, 0.6725], ["O", "2i", 0.1028, 0.8073, -0.0117], ["O", "2i", 0.1273, 0.9484, 0.6279], ["O", "2i", 0.1456, 0.6038, 0.6434], ["O", "2i", 0.1816, 0.5162, 0.1109], ["O", "2i", 0.2227, 0.253, 0.2385], ["O", "2i", 0.3424, 0.369, 0.5624], ["O", "2i", 0.3569, 0.8329, 0.2565], ["O", "2i", 0.4087, 0.8344, 0.5539]], "relaxed_in": "r²SCAN", "starting_structure": "a guess, made by putting other elements into another crystal's structure, and relaxing or resizing it with learned potentials"}, "ground_state": {"method": "r²SCAN", "program": "dft", "energy_above_hull_meV_per_atom": 4, "magnetic_order": "none"}, "notes_on_the_results": {"notes": ["Without the coupling, neither edge is a threefold level that lies clear of the other bands, so no split-off energy is given.", "The remaining notes are on the crystal's structure and ground state.", "Learned potentials relaxed some other structures of this formula and put them higher, and DFT didn't calculate them, so one may still be lower."]}, "run_times": {"this_property": ["r²SCAN+SOC single point with band energies (30 atoms, 24 k-points, with a search for the band edges over many further k-points): 45 s on 16 vCPUs (AMD EPYC)."]}}